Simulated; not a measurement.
{"formula": "KHoW2O8", "space_group": "C2/c", "property": "Bader charges", "method": {"name": "r²SCAN, with Bader's analysis of the density", "program": "our DFT code", "known_error": "In our tests on ten compounds of lanthanides with 4f in the core, our DFT code's charge on the lanthanide was 0.03 to 0.08 e higher than VASP's, and no other element's differed by more."}, "notes": ["Sites are numbered by element in the order of the structure's list, and are given only where an element's atoms differ by 0.05 e or more.", "A Bader charge is not an oxidation state: in a salt it's usually smaller, and in an alloy it also counts how the atoms share the space.", "Our own script averages the atoms' charges, and gives any maximum of the density on a bond between two like atoms of a non-metal or metalloid to those atoms.", "The values leave out spin–orbit coupling.", "The remaining notes are on the crystal's structure and ground state.", "Ho is calculated as trivalent, with its 4f electrons held in the core, so their moment and levels are left out. Its PAW file is pslibrary's, regenerated with an added f projector that was set by agreement with VASP.", "The gap in r²SCAN is usually too narrow, but the 4f levels that are left out, above all Pr's and Tb's, can really lie inside a wide gap, and make the real one narrower still.", "The ground state's values with spin–orbit coupling are our DFT code's without it, plus the changes that VASP finds in r²SCAN, since our DFT code can't add it with our PAW files that hold 4f electrons in the core."], "values": {"mean_charges_e": {"K": 0.88, "Ho": 2.29, "W": 3.08, "O": -1.17}, "charges_of_unlike_sites_e": {"O1": -1.25, "O2": -1.12, "O3": -1.12, "O4": -1.18}, "mean_basin_volumes_Å3": {"K": 18.2, "Ho": 12.7, "W": 9.1, "O": 13.4}}, "structure": {"cell": {"a": 10.626, "b": 10.318, "c": 7.532, "beta": 130.8}, "sites": [["K", "4e", 0, 0.2006, 0.25], ["Ho", "4e", 0, 0.7721, 0.25], ["W", "8f", 0.1971, 0.5005, 0.7362], ["O", "8f", 0.0235, 0.3914, 0.9701], ["O", "8f", 0.1252, 0.0816, 0.6883], ["O", "8f", 0.1916, 0.4238, 0.444], ["O", "8f", 0.2248, 0.1579, 0.1243]], "relaxed_in": "r²SCAN", "starting_structure": "a calculated one from the Materials Project"}, "ground_state": {"method": "r²SCAN", "program": "our DFT code", "energy_above_hull_meV_per_atom": 0, "magnetic_order_without_4f_moments": "none"}, "run_times": {"this_property": ["Our DFT code, r²SCAN single point with Bader charges (24 atoms, 5×5×5 k-mesh): 17 s on 16 vCPUs (AMD EPYC)."]}}